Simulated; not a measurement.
{"formula": "Be2Si2As3P", "space_group": "C2", "property": "point defect", "of": {"defect": "Al on Be's site"}, "method": {"name": "r²SCAN supercell at one k-point, searched from several starting structures in PBEsol, corrected for its size, and set against HSE06's band edges", "program": "VASP 6.6.1, with our DFT code for the band edges and the permittivity, and pydefect 0.10.1 for the correction", "known_error": "Twenty donors' levels were 0.15 eV from measured ones on average, but the seven deeper than 0.1 eV were 0.4 off and the worst 1.4; formation energies were 0.5 eV off for Schottky and Frenkel pairs, nearly all in halides, and a like calculation of neutral oxygen vacancies was 0.8 eV off."}, "notes": ["Charges from +1 to −1 were calculated, in a supercell of 48 atoms whose images lie 9.9 Å apart. There, at one mean-value k-point, away from Γ, VASP relaxed eleven defect structures with PBEsol, and then, with r²SCAN, the best at each charge that the defect held. A relaxation stops, often at its first step in the second functional, once it is predicted to gain under 4 meV more in the first or 8 meV in the second, and that gain is counted. One that runs out of steps may have up to 50 meV left. The size correction (after Kumagai and Oba) uses a static permittivity of 10.3 to 10.7 by axis.", "Only the nearest neighbours are listed, so longer bonds may be left out.", "The remaining notes are on the crystal's structure and ground state.", "The gap in r²SCAN is typically 20 to 30% too narrow, by our tests."], "caution": "Some of these results are doubtful; see the notes after them.", "structure": {"cell": {"a": 11.766, "b": 5.283, "c": 5.275, "beta": 116.52}, "sites": [["Be", "4c", 0.1219, 0, 0.8638], ["Si", "4c", 0.1232, 0.5138, 0.379], ["As", "2a", 0, 0.2419, 0], ["As", "4c", 0.25, 0.2577, 0.7682], ["P", "2b", 0, 0.7697, 0.5]], "relaxed_in": "r²SCAN", "starting_structure": "a calculated one from the Open Quantum Materials Database"}, "values": {"host_band_gap_eV": 1.6, "stable_charges": [1, 0], "transition_levels": [{"charges": "+1/0", "above_valence_band_eV": 1.55, "below_conduction_band_eV": 0.05, "kind": "shallow donor"}], "formation_energy_with_fermi_level_at_valence_band_top_eV": {"+1": -0.33, "0": 1.22}, "formation_energy_with_fermi_level_in_mid_gap_eV": 0.47, "growth_for_these_energies": {"favours_the_defect": "most", "chemical_potentials_from_elements_at_0_K_eV": {"Al": -1.0, "Be": -0.69}, "in_equilibrium_with": ["solid BeSiAs₂ from the Materials Project", "solid AlAs from the Materials Project", "solid SiAs (structure by analogy)"]}}, "ground_state": {"method": "r²SCAN", "program": "our DFT code", "energy_above_hull_meV_per_atom": 4, "magnetic_order": "none"}, "notes_on_the_results": {"notes": ["Aligned by the mean electrostatic potential, HSE06's valence-band top lies 0.26 eV below r²SCAN's, and its conduction-band bottom 0.09 eV above r²SCAN's, whose gap is 1.25 eV with the supercell's settings. Unless it is said below, a deep level stays put while those edges move, so its depth changes by that edge's shift.", "The level (+1/0) is shallow: no deeper state of its electron was found by a search that began in PBEsol, and a hydrogen-like model with a calculated band mass of 0.42 free-electron masses binds it by roughly 0.052 eV.", "At a charge of +1, it has 1 P at 2.34 Å and 3 As at 2.40 Å, where Be had 1 P at 2.18 Å and 3 As at 2.25 Å.", "These energies put the crystal 4 meV per atom above its competing phases of other formulas, which is within the functional's error, so it is taken as level with them, which narrows the chemical potentials' range or fixes them.", "At a charge of −1 the extra electrons spread widely from each of the search's usual starting structures that settled in PBEsol, whose conduction band lies too low. So four distorted starting structures were relaxed again at a k-point where that band lies 0.67 eV higher. The lowest structure that kept those electrons localised was relaxed in r²SCAN at the usual k-point, and kept them there too.", "With the Fermi level at the valence-band top, the formation energy is 3.86 eV at a charge of −1. By these runs that charge is never stable, and in a larger cell the defect may not keep it.", "With the Fermi level less than 0.33 eV above the valence-band top its energy is below zero, so it would form until it had pushed the Fermi level back."]}, "run_times": {"this_property": ["Our DFT code, r²SCAN single point (8 atoms, 60 k-points): 9 s on 4 vCPUs (AMD EPYC).", "Our DFT code, HSE06 single point with band energies, 2 runs (8 atoms, 5×5×5 k-mesh, bands at 1 k-point): 63 to 67 s each on 16 vCPUs (AMD EPYC).", "Our DFT code, r²SCAN single point with band energies (8 atoms, 128 k-points, bands at 4 k-points): 13 s on 4 vCPUs (AMD EPYC).", "Our DFT code, r²SCAN DFPT Γ-point phonons, permittivity and Born charges with their ground state (8 atoms, 147 k-points, 9×9×9 k-mesh for the density and further k-points of its own for the field's response): 96 s on 16 vCPUs (AMD EPYC).", "pydefect, finite-size charge corrections, 11 runs: 2 to 4 s each on 4 vCPUs, summing to 29 s.", "Its runs, timed or not, include those on the perfect crystal, and any on an element, but not those behind its hull of competing phases."]}}